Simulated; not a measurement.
{"material": "amorphous SiO₂/largely crystalline HfO₂ with an oxide layer of 75% Sr and 25% Zr", "family": "dipole layers between amorphous silica and largely crystalline hafnia", "design": {"dopant": "Sr", "codopant": "Zr", "share": 25}, "added_cations_1e14_per_cm2": {"Sr": 5.44, "Zr": 1.81}, "method": "Learned potentials made this structure. NEP89 quenched the two films, and PET-MAD relaxed them, and then, with every mass set to 25 u, melted the middle of the stack at 5000 K, held it at 3200 K for 4.5 ps, cooled it to 1400 K in 9 ps and then to 100 K, and relaxed it. r²SCAN at 500 eV (PAW, Γ point, dipole correction) then relaxed it for up to 12 steps, towards 0.12 eV/Å. Atoms tagged 0 stayed where the potentials put them, and those tagged 2 moved as one body. The undoped stacks' and crystalline oxides' values were calculated beforehand in the DFT code, with the same PAW files. A threshold shift is the vacuum step of a blank, which is the same stack with a layer of HfO₂, less this stack's.", "check_against_measurements": "This method missed its check: for six elements, differences between mean shifts were 0.32 V off, where 0.25 was allowed and predicting no change gives 0.44. That supports a large change's direction, and not its size. The other quantities are unchecked. Measured with Sr alone, in other stacks: the most negative of five caps of unknown dose (Kirsch et al., Applied Physics Letters, 2008), whose shifts were 0.25 to 0.6 V in size (Sivasubramani et al., VLSI Symposium 2007). No measured shift was compared for Zr.", "limits": "There is no silicon channel, gate metal or fixed charge, and the layer was put at the interface by hand. The potentials have no explicit long-range electrostatics. PET-MAD's energies favour large dipoles more than r²SCAN's do, so it probably exaggerates differences between layers. The slab's free faces can set its gap. The melt's height is fixed by an assumed volume for each oxide, which the added thickness mostly repeats.", "note": "This is one small glass. Its step scatters from glass to glass by 0.6 to 1.2 V, depending on the layer, so only the mean of many is a prediction. A state's shares are as the DFT code divides it among the atoms, and another division would give other shares.", "zero_of_the_shifts": "The blank only adds HfO₂ to HfO₂, which should shift nothing, yet its vacuum step lies 0.26 ± 0.05 V from that of the stack with no layer, for an unknown cause. So the zero of these shifts is unsure by about that much, and those from the blank were mostly more negative than the measured ones.", "threshold_shift_of_all_cells_V": {"mean": -1.057, "standard_error": 0.075, "cells": 128, "mean_from_the_stack_with_no_layer": -0.793}, "r2SCAN": {"vacuum_step_hafnia_less_silica_eV": 0.361, "slab_gap_eV": 3.433, "highest_filled_state_shares": {"Si": 0.0, "O": 0.94, "Hf": 0.06, "Sr": 0.0, "Zr": 0.0}, "lowest_empty_state_shares": {"Si": 0.33, "O": 0.65, "Hf": 0.0, "Sr": 0.01, "Zr": 0.0}, "threshold_shift_V": -2.156, "largest_force_left_eV_per_angstrom": 0.748, "dopants": {"Sr": {"effective_coordination_number": 5.36, "oxygen_bond_angstrom": 2.537, "share_of_its_oxygens_on_Si": 0.41, "share_of_its_oxygens_on_Hf": 0.59}, "Zr": {"effective_coordination_number": 5.06, "oxygen_bond_angstrom": 2.091, "share_of_its_oxygens_on_Si": 0.33, "share_of_its_oxygens_on_Hf": 0.75}}, "Si_O_Si_bridges": 42, "oxygens_on_one_Si": 11, "O_O_bonds": 0}, "structure_from_the_learned_potentials": {"cell_angstrom": [10.5, 10.5, 29.0], "elements": "Si O O Si O O Si O O O O O O O O O O O Si Si O Si O O O O Si Si O O Si O O Si Si O Si O Si Si O O O O Si Si O O O O O O O Si Si O O O Si Si Si O O Si O O O Si O O O Si O O O O Hf O O O O Hf O O O O Hf O O O O O O Hf O Hf O O Hf O O O O Hf Hf Hf Hf Hf O Hf Hf Hf Hf O Hf Hf Hf O Hf O O O O Hf O Hf O O O O O O O O O O Hf O O Hf O Hf O O O O O O Sr O Zr Zr Sr O O Sr O Sr Sr Sr O O", "tags": "001001101000110110010000100110111011001001111000011011011100100101110101111211211112112222121222212212221121211121221122111221112212122211222112111111111111111111", "positions_angstrom": [[9.808, 4.388, 6.05], [6.827, 3.411, 7.844], [9.011, 9.131, 11.629], [0.954, 9.727, 6.498], [6.502, 7.398, 5.502], [4.857, 6.651, 9.96], [2.937, 4.457, 9.173], [2.878, 5.903, 8.406], [5.081, 5.407, 12.494], [0.759, 0.532, 5.512], [5.803, 4.938, 6.054], [9.678, 7.114, 7.505], [4.235, 7.973, 16.165], [4.935, 9.981, 10.601], [9.866, 4.404, 7.665], [3.297, 8.519, 9.104], [9.489, 1.154, 12.281], [4.779, 7.23, 7.339], [6.358, 0.833, 6.486], [8.756, 0.158, 11.224], [8.28, 4.0, 5.656], [10.03, 7.358, 5.942], [0.396, 3.266, 5.557], [7.738, 0.859, 7.384], [6.099, 4.34, 10.329], [0.888, 8.255, 5.816], [6.811, 3.658, 6.247], [8.91, 7.508, 11.467], [2.289, 9.623, 11.173], [4.859, 0.7, 7.202], [10.368, 3.656, 8.983], [3.69, 9.672, 13.415], [0.112, 1.61, 14.768], [3.263, 0.778, 7.636], [5.8, 3.306, 9.093], [1.068, 10.362, 13.326], [3.914, 7.117, 8.682], [10.159, 9.804, 7.52], [5.68, 0.866, 11.012], [6.037, 6.415, 6.697], [4.265, 3.652, 8.663], [1.906, 7.89, 13.19], [5.878, 1.826, 9.711], [1.484, 3.731, 9.076], [4.918, 5.349, 10.944], [0.844, 1.93, 6.362], [7.196, 6.24, 7.855], [6.655, 10.052, 5.504], [10.175, 5.834, 5.376], [4.973, 1.604, 12.247], [7.942, 6.754, 12.502], [2.39, 1.992, 6.925], [10.4, 6.92, 11.867], [2.261, 9.451, 12.789], [7.415, 8.677, 5.899], [8.533, 7.346, 9.865], [9.422, 3.422, 10.162], [3.132, 0.711, 9.24], [9.21, 0.554, 8.031], [8.287, 7.394, 8.274], [1.714, 5.308, 15.52], [6.299, 2.237, 5.641], [8.869, 8.301, 5.254], [3.413, 9.817, 10.059], [10.222, 1.77, 7.562], [1.287, 2.427, 12.46], [7.204, 0.555, 11.476], [0.396, 1.361, 13.175], [7.6, 8.695, 7.541], [9.112, 0.437, 9.641], [2.43, 9.941, 7.166], [0.565, 6.986, 13.363], [6.203, 3.131, 20.288], [1.042, 5.559, 13.965], [6.39, 5.815, 20.163], [6.27, 9.251, 23.734], [4.297, 3.39, 19.787], [2.336, 2.886, 19.611], [2.772, 9.253, 23.736], [0.912, 4.227, 16.379], [2.644, 0.199, 20.083], [7.668, 10.053, 18.683], [8.438, 4.347, 14.328], [4.517, 6.848, 21.732], [3.736, 8.266, 18.905], [1.078, 9.356, 16.018], [4.515, 2.85, 23.308], [9.768, 6.812, 23.693], [1.019, 9.572, 21.923], [2.768, 3.998, 23.746], [9.944, 7.546, 14.442], [6.266, 1.557, 23.679], [5.924, 9.925, 17.657], [2.769, 0.188, 22.203], [1.011, 1.602, 21.723], [6.271, 0.188, 22.206], [4.514, 1.597, 21.722], [3.01, 5.497, 20.152], [9.77, 0.192, 22.209], [9.77, 9.255, 23.741], [9.758, 6.121, 19.985], [4.52, 9.57, 21.917], [8.019, 1.601, 21.727], [4.52, 8.104, 23.313], [0.97, 1.455, 19.562], [8.041, 2.804, 19.741], [1.016, 2.85, 23.313], [1.648, 0.784, 15.988], [6.263, 3.999, 23.736], [10.378, 8.151, 20.093], [7.899, 6.211, 18.841], [8.244, 6.223, 14.531], [8.021, 8.104, 23.313], [8.611, 8.22, 19.153], [6.267, 5.438, 22.212], [2.767, 5.439, 22.218], [4.65, 6.523, 19.427], [3.246, 4.943, 15.124], [1.019, 8.106, 23.318], [9.767, 1.559, 23.684], [6.269, 7.137, 18.027], [0.725, 1.484, 17.549], [4.575, 1.9, 18.458], [9.769, 5.442, 22.219], [8.022, 6.85, 21.731], [2.635, 8.387, 17.185], [9.953, 10.287, 20.057], [6.227, 10.422, 20.072], [8.019, 4.324, 21.926], [8.023, 9.573, 21.921], [4.572, 4.783, 18.357], [2.769, 6.811, 23.689], [3.067, 10.354, 17.306], [2.765, 1.557, 23.674], [1.018, 4.325, 21.931], [6.272, 6.808, 23.684], [6.221, 8.406, 16.322], [8.108, 1.424, 18.322], [4.514, 4.321, 21.921], [8.017, 2.852, 23.313], [9.766, 4.001, 23.745], [4.376, 0.011, 18.972], [10.068, 2.874, 19.856], [1.015, 6.853, 21.735], [6.094, 2.234, 14.78], [8.321, 9.195, 16.756], [3.378, 4.675, 10.731], [1.59, 6.749, 16.317], [7.82, 3.344, 12.293], [8.867, 6.438, 16.669], [9.99, 8.104, 16.589], [5.033, 0.726, 14.241], [4.373, 7.202, 13.916], [3.31, 1.59, 15.082], [0.771, 8.079, 18.386], [3.201, 3.509, 13.081], [8.144, 4.289, 18.374], [4.742, 3.385, 16.396], [0.998, 4.751, 18.873], [9.258, 2.992, 16.328], [6.491, 6.772, 15.094], [6.056, 9.624, 14.745]]}, "structure_after_r2SCAN": {"cell_angstrom": [10.5, 10.5, 29.0], "elements": "Si O O Si O O Si O O O O O O O O O O O Si Si O Si O O O O Si Si O O Si O O Si Si O Si O Si Si O O O O Si Si O O O O O O O Si Si O O O Si Si Si O O Si O O O Si O O O Si O O O O Hf O O O O Hf O O O O Hf O O O O O O Hf O Hf O O Hf O O O O Hf Hf Hf Hf Hf O Hf Hf Hf Hf O Hf Hf Hf O Hf O O O O Hf O Hf O O O O O O O O O O Hf O O Hf O Hf O O O O O O Sr O Zr Zr Sr O O Sr O Sr Sr Sr O O", "tags": "001001101000110110010000100110111011001001111000011011011100100101110101111211211112112222121222212212221121211121221122111221112212122211222112111111111111111111", "positions_angstrom": [[9.808, 4.388, 6.05], [6.827, 3.411, 7.844], [8.978, 9.3, 11.577], [0.954, 9.727, 6.498], [6.502, 7.398, 5.502], [4.906, 6.663, 9.921], [2.956, 4.47, 9.188], [2.878, 5.903, 8.406], [5.214, 5.538, 12.46], [0.759, 0.532, 5.512], [5.803, 4.938, 6.054], [9.678, 7.114, 7.505], [4.527, 8.281, 15.958], [5.047, 9.965, 10.548], [9.866, 4.404, 7.665], [3.3, 8.518, 9.133], [9.408, 1.453, 12.186], [4.779, 7.23, 7.339], [6.358, 0.833, 6.486], [8.733, 0.334, 11.216], [8.28, 4.0, 5.656], [10.03, 7.358, 5.942], [0.396, 3.266, 5.557], [7.738, 0.859, 7.384], [6.106, 4.325, 10.316], [0.888, 8.255, 5.816], [6.811, 3.658, 6.247], [9.018, 7.683, 11.412], [2.51, 9.741, 11.269], [4.859, 0.7, 7.202], [10.377, 3.803, 9.055], [3.295, 10.364, 13.836], [0.524, 2.078, 14.375], [3.263, 0.778, 7.636], [5.799, 3.302, 9.084], [0.712, 10.402, 12.98], [3.914, 7.117, 8.682], [10.159, 9.804, 7.52], [5.691, 0.914, 10.948], [6.037, 6.415, 6.697], [4.265, 3.652, 8.663], [2.095, 8.138, 13.179], [5.883, 1.797, 9.602], [1.492, 3.783, 9.079], [4.974, 5.379, 10.93], [0.844, 1.93, 6.362], [7.196, 6.24, 7.855], [6.655, 10.052, 5.504], [10.175, 5.834, 5.376], [4.89, 1.685, 12.089], [8.146, 6.868, 12.475], [2.39, 1.992, 6.925], [10.582, 7.236, 11.714], [2.18, 9.754, 12.86], [7.415, 8.677, 5.899], [8.563, 7.43, 9.844], [9.424, 3.686, 10.241], [3.175, 0.709, 9.231], [9.21, 0.554, 8.031], [8.287, 7.394, 8.274], [1.967, 5.829, 15.339], [6.299, 2.237, 5.641], [8.869, 8.301, 5.254], [3.505, 9.836, 10.055], [10.222, 1.77, 7.562], [1.466, 2.3, 11.902], [7.186, 0.674, 11.475], [0.455, 1.527, 12.828], [7.6, 8.695, 7.541], [9.102, 0.538, 9.63], [2.43, 9.941, 7.166], [0.705, 7.297, 13.228], [6.509, 3.685, 19.849], [1.126, 5.841, 13.819], [6.701, 6.395, 19.77], [6.625, 9.923, 23.326], [4.652, 4.126, 19.308], [2.704, 3.574, 19.231], [3.126, 9.926, 23.328], [1.27, 4.7, 16.212], [3.012, 0.87, 19.649], [7.907, 10.597, 18.168], [8.566, 4.657, 14.438], [4.871, 7.52, 21.323], [4.09, 8.984, 18.554], [1.297, 9.885, 15.797], [4.869, 3.522, 22.9], [10.123, 7.484, 23.284], [1.373, 10.245, 21.514], [3.123, 4.671, 23.337], [10.114, 7.923, 14.258], [6.62, 2.23, 23.27], [6.198, 10.66, 17.068], [3.123, 0.86, 21.794], [1.365, 2.275, 21.315], [6.625, 0.861, 21.798], [4.869, 2.27, 21.314], [3.402, 6.165, 19.74], [10.124, 0.864, 21.8], [10.125, 9.928, 23.332], [10.09, 6.797, 19.645], [4.874, 10.243, 21.508], [8.373, 2.274, 21.318], [4.875, 8.776, 22.904], [1.355, 2.139, 19.187], [8.355, 3.379, 19.373], [1.37, 3.522, 22.904], [2.046, 1.288, 15.646], [6.618, 4.671, 23.327], [10.812, 8.864, 19.773], [8.298, 6.836, 18.566], [8.509, 6.549, 14.535], [8.376, 8.777, 22.905], [9.208, 8.912, 18.509], [6.621, 6.111, 21.803], [3.122, 6.112, 21.81], [5.018, 7.251, 19.052], [3.471, 5.564, 14.83], [1.374, 8.779, 22.909], [10.121, 2.232, 23.275], [6.737, 8.072, 17.884], [1.13, 1.965, 17.183], [4.865, 2.611, 17.967], [10.123, 6.114, 21.811], [8.376, 7.523, 21.322], [2.938, 8.94, 16.861], [10.369, 10.943, 19.69], [6.538, 11.0, 19.592], [8.374, 4.997, 21.517], [8.377, 10.245, 21.512], [4.966, 5.538, 17.902], [3.123, 7.484, 23.281], [3.512, 10.882, 16.779], [3.119, 2.229, 23.265], [1.372, 4.998, 21.522], [6.626, 7.481, 23.275], [6.455, 8.93, 15.963], [8.424, 1.966, 17.947], [4.868, 4.994, 21.512], [8.371, 3.525, 22.904], [10.12, 4.674, 23.337], [4.714, 0.715, 18.508], [10.406, 3.514, 19.341], [1.369, 7.525, 21.327], [6.422, 2.58, 14.344], [8.521, 9.726, 16.216], [3.417, 4.742, 10.731], [1.775, 7.27, 16.086], [7.699, 3.579, 12.5], [9.179, 6.956, 16.54], [10.231, 8.69, 16.452], [5.131, 1.17, 14.099], [4.653, 7.572, 13.686], [3.601, 2.407, 14.868], [1.277, 8.627, 18.167], [2.817, 3.868, 13.02], [8.416, 4.916, 18.077], [5.239, 4.167, 15.901], [1.358, 5.472, 18.57], [9.716, 3.384, 16.22], [6.734, 7.12, 14.998], [6.039, 9.855, 14.22]]}, "run_times": ["melt and quench of 2 cells with the learned potential PET-MAD, 64 runs (162 atoms): 3,407 to 6,170 s each on 4 vCPUs (AMD EPYC).", "r²SCAN relaxation, 128 runs (162 atoms): 111 to 1,262 s each on 16 vCPUs (AMD EPYC, Intel Xeon).", "HSE06 single point, 4 runs (162 atoms): 439 to 702 s each on 16 vCPUs (AMD EPYC)."]}